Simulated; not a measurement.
{"formula": "V6FeIr", "space_group": "Amm2", "property": "plasma frequency and Fermi velocity", "method": {"name": "r²SCAN", "program": "The DFT code and BoltzTraP2 26.3.1", "known_error": "In our tests on 28 metals, its plasma frequencies missed the measured ones by 13% in the median and were mostly too high, most of all in the magnets Fe and FeSn, at 1.7 and 2.6 times the measured."}, "notes": ["BoltzTraP2 interpolated the bands from 822 irreducible k-points. The sums over the Fermi surface are at 300 K, without spin–orbit coupling. The plasma frequency is Drude's, unscreened. All electrons are taken to have one mean free path λ, which isn't calculated. Correlations that make electrons heavier are left out.", "These are the figures of the magnetic order that is given, and can change much with that order.", "The remaining notes are on the crystal's structure and ground state.", "r²SCAN puts the magnetic metals Cr, Fe and Co too low in energy beside many of their compounds, so one that has been made can seem unstable, most of all where that element is among its competing phases.", "r²SCAN can give a metal moments that are too large, or that the real one lacks, and can choose the wrong order."], "caution": "The crystal's structure or ground state is in some doubt; see the notes after the results.", "values": {"plasma_frequency_eV": 3.84, "rms_fermi_velocity_1e5_m_per_s": 3.55, "resistivity_times_mean_free_path_1e-16_ohm_m2": 13.8, "lowest_plasma_frequency_eV": 3.4, "highest_plasma_frequency_eV": 4.08, "resistivity_times_mean_free_path_along_best_axis_1e-16_ohm_m2": 12.9, "resistivity_times_mean_free_path_along_worst_axis_1e-16_ohm_m2": 15.7, "spin_polarisation_of_current_percent": -23}, "structure": {"cell": {"a": 4.18, "b": 5.935, "c": 8.374}, "sites": [["V", "2a", 0, 0, 0], ["V", "2b", 0.5, 0, 0.2508], ["V", "4d", 0, 0.2428, 0.2495], ["V", "4e", 0.5, 0.2511, 0.5002], ["Fe", "2a", 0, 0, 0.4988], ["Ir", "2b", 0.5, 0, 0.7485]], "relaxed_in": "r²SCAN", "starting_structure": "a calculated one from the Alexandria database"}, "ground_state": {"method": "r²SCAN", "program": "dft", "energy_above_hull_meV_per_atom": 52, "magnetic_order": "ferrimagnetic"}, "notes_on_the_results": {"notes": ["The plasma frequency is 4.08 eV along b, 3.99 along a and 3.40 along c, with a root mean square of 3.84.", "The resistivity times λ is 12.9 × 10⁻¹⁶ Ω m² along b, 13.1 along a and 15.7 along c, with a harmonic mean of 13.8.", "The mean plasma frequency is 2.39 eV for the majority spin and 3.00 eV for the minority spin, which add in squares. In these sums the two spins have 0.35 and 0.23 states per eV and atom, with root-mean-square velocities of 2.84 and 4.43 × 10⁵ m/s. With one relaxation time, the current's spin polarisation is 23%, in favour of the minority spin.", "The remaining notes are on the crystal's structure and ground state.", "Another structure of this formula, one from OQMD in space group Pm-3, lies 49 meV per atom below the crystal."]}, "run_times": {"this_property": ["r²SCAN single point with band energies, 6 runs (8 atoms, 1,000 k-points, spin-polarised): from 30 s (bands at 324 k-points) to 98 s (bands at 320 k-points) on 16 vCPUs, summing to 5.5 min.", "BoltzTraP2, band interpolation and Boltzmann transport, 3 runs (8 atoms, 18 bands): from 9 s (324 irreducible k-points) to 11 s (822 irreducible k-points) on 4 vCPUs (AMD EPYC), summing to 30 s.", "Together these used 89 vCPU-minutes."]}}